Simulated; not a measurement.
{"formula": "C10H10N2S6Zn", "space_group": "C2/c", "property": "electric field gradients and quadrupole couplings", "method": {"name": "r²SCAN+rVV10", "program": "dft", "known_error": "In our tests on 74 crystals, 83 quadrupole couplings of various elements lay typically 10% from the measured ones, and within 25% four times in five, though small ones can be far off."}, "notes": ["The gradients are for atoms at rest. Vzz is the tensor's principal value of largest size. A coupling is the size of eQVzz/h, for the isotope's tabulated quadrupole moment Q (Stone, IAEA, INDC(NDS)-0833, 2021). A site's number counts its element's sites in the structure's order.", "Our tests had no ²H, and no ¹⁴N in a molecule. Where water or a CH₃, NH₃ or NH₄ group turns, a measured coupling is an average, and can be far smaller.", "The remaining notes are on the crystal's structure and ground state.", "In a crystal of molecules, the gap in r²SCAN+rVV10 was typically 35 to 45% narrower than by G₀W₀ in our tests."], "caution": "Some of these results are doubtful; see the notes after them.", "structure": {"cell": {"a": 13.258, "b": 8.854, "c": 14.413, "beta": 112.42}, "sites": [["N", "8f", 0.0204, 0.0766, 0.3672], ["H", "8f", 0.0563, 0.3547, 0.5836], ["H", "8f", 0.1248, 0.3258, 0.0598], ["H", "8f", 0.1416, 0.1428, 0.1941], ["H", "8f", 0.1827, 0.0216, 0.4393], ["H", "8f", 0.2128, 0.1973, 0.5829], ["Zn", "4e", 0, 0.9321, 0.25], ["C", "8f", 0.0464, 0.2776, 0.5223], ["C", "8f", 0.0541, 0.2614, 0.0563], ["C", "8f", 0.064, 0.1592, 0.132], ["C", "8f", 0.1175, 0.0922, 0.4432], ["C", "8f", 0.1335, 0.1907, 0.5221], ["S", "8f", 0.0841, 0.4581, 0.2666], ["S", "8f", 0.1554, 0.3719, 0.8667], ["S", "8f", 0.1632, 0.1862, 0.784]], "relaxed_in": "r²SCAN+rVV10", "starting_structure": "a measured one from the Crystallography Open Database"}, "values": {"sites": {"N": {"Vzz_1e21_V_per_m2": -6.14, "asymmetry": 0.13, "Vzz_axis": "at 59° to its shortest bond (to C)", "isotope": "14N", "quadrupole_coupling_size_MHz": 3.03, "highest_NQR_line_MHz": 2.37}, "H1": {"Vzz_1e21_V_per_m2": 2.79, "asymmetry": 0.04, "isotope": "2H", "quadrupole_coupling_size_MHz": 0.193, "highest_NQR_line_MHz": 0.146}, "H2": {"Vzz_1e21_V_per_m2": 2.85, "asymmetry": 0.05, "isotope": "2H", "quadrupole_coupling_size_MHz": 0.197, "highest_NQR_line_MHz": 0.15}, "H3": {"Vzz_1e21_V_per_m2": 2.78, "asymmetry": 0.08, "isotope": "2H", "quadrupole_coupling_size_MHz": 0.192, "highest_NQR_line_MHz": 0.148}, "H4": {"Vzz_1e21_V_per_m2": 2.76, "asymmetry": 0.07, "isotope": "2H", "quadrupole_coupling_size_MHz": 0.191, "highest_NQR_line_MHz": 0.146}, "H5": {"Vzz_1e21_V_per_m2": 2.85, "asymmetry": 0.05, "isotope": "2H", "quadrupole_coupling_size_MHz": 0.197, "highest_NQR_line_MHz": 0.151}, "Zn": {"Vzz_1e21_V_per_m2": -2.3, "asymmetry": 0.05, "isotope": "67Zn", "quadrupole_coupling_size_MHz": 6.79, "highest_NQR_line_MHz": 2.03}, "C1": {"Vzz_1e21_V_per_m2": 4.17, "asymmetry": 0.02}, "C2": {"Vzz_1e21_V_per_m2": 3.23, "asymmetry": 0.08}, "C3": {"Vzz_1e21_V_per_m2": 3.0, "asymmetry": 0.85}, "C4": {"Vzz_1e21_V_per_m2": 3.03, "asymmetry": 0.91}, "C5": {"Vzz_1e21_V_per_m2": 3.12, "asymmetry": 0.05}, "S1": {"Vzz_1e21_V_per_m2": -25.6, "asymmetry": 0.57, "isotope": "33S", "quadrupole_coupling_size_MHz": 43.0, "highest_NQR_line_MHz": 22.6}, "S2": {"Vzz_1e21_V_per_m2": -27.6, "asymmetry": 0.55, "isotope": "33S", "quadrupole_coupling_size_MHz": 46.4, "highest_NQR_line_MHz": 24.3}, "S3": {"Vzz_1e21_V_per_m2": 25.1, "asymmetry": 0.33, "isotope": "33S", "quadrupole_coupling_size_MHz": 42.1, "highest_NQR_line_MHz": 21.5}}}, "ground_state": {"method": "r²SCAN+rVV10", "program": "dft", "energy_above_hull_meV_per_atom": 187, "magnetic_order": "none"}, "notes_on_the_results": {"notes": ["Among the atoms of N, Vzz lies along 2 different directions.", "By Löwdin's projections, N's p orbital along the axis of Vzz holds 1.59 electrons, and the two across it 1.21 each on average. These counts move charge from anions to cations, so they compare only between sites with like neighbours, and to about 0.03 electron. In our tests such counts followed large changes of a gradient, but not always those of about 10%.", "Where the asymmetry is near 1, Vzz's sign and axis say little.", "The remaining notes are on the crystal's structure and ground state.", "Its volume ends 5% smaller than in the measured structure from which it began. The calculation leaves out thermal and zero-point expansion."]}, "run_times": {"this_property": ["r²SCAN+rVV10 single point with electric field gradients (58 atoms, 63 k-points): 40 s on 16 vCPUs (Intel Xeon).", "r²SCAN+rVV10 single point (58 atoms, 63 k-points): 29 s on 16 vCPUs (AMD EPYC).", "Together these used 18 vCPU-minutes."]}}